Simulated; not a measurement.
{"series": "A molecule breaks one of a surface atom's bonds (the proton's relay: none; the surface: Si(100)-(2×1), with one H on each dimer atom; the site: 1; the bond: to *Si (a back bond); the atom's end groups: H; the atom's bonds to the solid: 3; the strain, in %: 2)", "what_changes": "the etchant", "about": "These values are gathered from the members' own records, and the series may have further members that aren't given here. A pair of members is compared in the methods that have both. The methods disagree on it if two put it in opposite orders, each by more than any stated margin, and it's otherwise too close to tell if one is within that margin. Signs are counted likewise. A percentage is null where the mean size is within the margin. Agreement between methods doesn't show that they're right.", "quantities": [{"quantity": "the reaction energy, in eV", "methods_and_checks": [{"for": ["F₂", "H₂O₂"], "about": "Plane-wave PAW DFT on slabs in VASP 6.6.1, with no zero-point terms. A learned potential proposed the structures, r²SCAN+rVV10 converged them, and any other method is a single point on those. Where 17 saddles from the same search were set against experiments, mostly for small molecules on silicon and metals, r²SCAN+rVV10's energy from the gas was off by 0.38 eV on average (70% of their mean size), and too low in 16. Against seven measured activation energies of eliminations from silanes, halodisilanes and germanes in the gas, r²SCAN+rVV10 with zero-point terms was off by 0.18 eV on average (8%), and missed our mark on the changes between like reactions (0.28 eV off, or about 100% of their mean size). On those molecules ωB97M-V (7%) and CCSD(T) (5%) met our marks. The highest step of one atom's removal didn't predict the measured activation energies of eight whole etches of Si and SiO₂, and missed our mark. Three of those, all by halogens or their atoms, had a stage for which no path to a stable product was found, and the other five were off by 0.8 eV on average (about 80%). These checks, and any counts of repeated searches, are from calculations in our DFT code, another code. The quickest 26 of 28 steps that were searched afresh in both codes had the same sort of outcome, though in one a search found only a part of the path. Their r²SCAN+rVV10 barriers and other energies differed by a mean 0.018 eV (under 2%), and by at most 0.05 eV but for two reaction energies (0.13 and 0.28 eV), whose searches probably found different products. The other 2 weren't compared. RPBE has no dispersion term, so can put a state that dispersion binds, as it does a large adsorbed molecule, far too high. The methods' agreement is therefore also counted without it."}, {"for": ["HCl"], "about": "Plane-wave PAW DFT on slabs in VASP 6.6.1, with no zero-point terms. A learned potential proposed the structures, r²SCAN+rVV10 converged them, and any other method is a single point on those. Where 17 saddles from the same search were set against experiments, mostly for small molecules on silicon and metals, r²SCAN+rVV10's energy from the gas was off by 0.38 eV on average (70% of their mean size), and too low in 16. Against seven measured activation energies of eliminations from silanes, halodisilanes and germanes in the gas, r²SCAN+rVV10 with zero-point terms was off by 0.18 eV on average (8%), and missed our mark on the changes between like reactions (0.28 eV off, or about 100% of their mean size). On those molecules ωB97M-V (7%) and CCSD(T) (5%) met our marks. The highest step of one atom's removal didn't predict the measured activation energies of eight whole etches of Si and SiO₂, and missed our mark. Three of those, all by halogens or their atoms, had a stage for which no path to a stable product was found, and the other five were off by 0.8 eV on average (about 80%). These checks, and any counts of repeated searches, are from calculations in our DFT code, another code. The quickest 26 of 28 steps that were searched afresh in both codes had the same sort of outcome, though in one a search found only a part of the path. Their r²SCAN+rVV10 barriers and other energies differed by a mean 0.018 eV (under 2%), and by at most 0.05 eV but for two reaction energies (0.13 and 0.28 eV), whose searches probably found different products. The other 2 weren't compared. RPBE has no dispersion term, so can put a state that dispersion binds, as it does a large adsorbed molecule, far too high. The methods' agreement is therefore also counted without it. A value “on a cluster” is a hybrid's on the slab, corrected to the named method on a cluster that is cut from it, and so isn't independent of that hybrid's."}], "members": [{"member": "F₂", "note": "Its own record lists a doubt. A search for the etchant's first reaction there has a record of its own.", "r²SCAN+rVV10": -7.07, "HSE06-D3(BJ)": -6.86, "rev-vdW-DF2": -6.69, "RPBE": -6.15}, {"member": "HCl", "note": "Its own record lists a doubt.", "r²SCAN+rVV10": -0.32, "CCSD(T) on a cluster": -0.27, "HSE06-D3(BJ)": -0.29, "rev-vdW-DF2": -0.28, "RPBE": 0.13, "ωB97M-V on a cluster": -0.39}, {"member": "H₂O₂", "note": "Its own record lists a doubt. A search for the etchant's first reaction there has a record of its own.", "r²SCAN+rVV10": -4.34, "HSE06-D3(BJ)": -4.17, "rev-vdW-DF2": -4.03, "RPBE": -3.35}], "agreement": {"margin": 0.03, "all methods but RPBE and CCSD(T) on a cluster and ωB97M-V on a cluster": {"on_each_member's_sign": {"agree": 3, "disagree": 0}, "on_each_pair's_order": {"agree": 3, "disagree": 0}}, "all methods": {"on_each_member's_sign": {"agree": 2, "disagree": 1}, "on_each_pair's_order": {"agree": 3, "disagree": 0}}, "HSE06-D3(BJ) against r²SCAN+rVV10": {"on_each_member's_sign": {"agree": 3, "disagree": 0}, "on_each_pair's_order": {"agree": 3, "disagree": 0}, "mean_difference": 0.137, "mean_absolute_difference_as_percent_of_the_mean_size": 3.5, "mean_absolute_difference_in_changes_between_members_as_percent_of_their_mean_size": 2.7}, "rev-vdW-DF2 against r²SCAN+rVV10": {"on_each_member's_sign": {"agree": 3, "disagree": 0}, "on_each_pair's_order": {"agree": 3, "disagree": 0}, "mean_difference": 0.243, "mean_absolute_difference_as_percent_of_the_mean_size": 6.2, "mean_absolute_difference_in_changes_between_members_as_percent_of_their_mean_size": 5.0}, "RPBE against r²SCAN+rVV10": {"on_each_member's_sign": {"agree": 2, "disagree": 1}, "on_each_pair's_order": {"agree": 3, "disagree": 0}, "mean_difference": 0.787, "mean_absolute_difference_as_percent_of_the_mean_size": 20.1, "mean_absolute_difference_in_changes_between_members_as_percent_of_their_mean_size": 8.0}}}]}